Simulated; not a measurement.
{"formula": "FeC4PH12Br4", "space_group": "F-43m", "property": "refractive index and optical absorption", "method": {"name": "r²SCAN+rVV10 by independent particles, moved to HSE06's gap, without excitons, local fields, phonons or spin–orbit coupling", "program": "dft", "known_error": "We have no test on magnets, and in our tests on 54 other crystals with direct gaps over 1.2 eV, it missed the refractive index measured below the gap by 3% on average."}, "notes": ["In a magnet one shift for all transitions is crude, and those within an ion's own shell, which colour many such crystals, are missing. Its magnetic order, with its orbitals, has less symmetry than the given structure, and so adds to any difference between polarisations. Domains, or warmth, would average that part out.", "The onsets share the error of HSE06's gap. In our tests on 44 magnetic insulators of 3d metals, HSE06 missed the measured gap, mostly an edge of absorption, by 0.7 eV on average, and was usually too wide.", "The remaining notes are on the crystal's structure and ground state.", "Without a U, the gap in r²SCAN+rVV10 of a compound with moments on an open d shell can be several times too narrow.", "r²SCAN+rVV10 can choose the wrong magnetic order, or give one to a crystal that really has none."], "caution": "Some of these results are doubtful; see the notes after them.", "values": {"refractive_index_at_long_wavelengths": 1.72, "electronic_permittivity": 2.96, "refractive_index_at_589_nm": 1.78, "abbe_number": 14, "onset_of_direct_absorption_at_1_per_μm_eV": 3.32, "onset_above_band_gap_eV": 0.05, "onset_of_direct_absorption_at_10_per_μm_eV": 3.64, "direct_absorption_at_589_nm_per_μm": 0, "efficiency_of_an_ideal_solar_cell_0.5_μm_thick_by_direct_absorption_percent": 2.1}, "structure": {"cell": {"a": 10.947}, "sites": [["Fe", "4a", 0, 0, 0], ["C", "16e", 0.4058, 0.4058, 0.4058], ["P", "4b", 0.5, 0.5, 0.5], ["H", "48h", 0.1515, 0.1515, 0.4638], ["Br", "16e", 0.8763, 0.8763, 0.8763]], "relaxed_in": "r²SCAN+rVV10", "starting_structure": "a calculated one from the Materials Project"}, "ground_state": {"method": "r²SCAN+rVV10", "program": "dft", "energy_above_hull_meV_per_atom": 0, "magnetic_order": "antiferromagnetic"}, "notes_on_the_results": {"notes": ["Every transition is moved up by 1.32 eV, which makes the least direct gap 3.30 eV, as in HSE06. The band gap in HSE06 is 3.28 eV, and without phonons nothing is absorbed between the two.", "The transition across r²SCAN+rVV10's least direct gap is weak: its Kane energy 2|p|²/m is 0.08 eV, as a mean over polarisations. That is summed over the 2 transitions within about 0.03 eV of the lowest. No transition at that point up to 3.0 eV higher has a mean Kane energy of 1 eV.", "The polarisations' onsets lie close together: their spread, from where one reaches 1 per μm to where all do, is 0.01 eV.", "Up to 10 eV, the mean ε₂, smoothed by 0.1 eV, has 6 peaks, of which the lowest in energy and the most prominent are 2.3 at 3.8 eV, 1.4 at 4.6 eV, 1.2 at 5.7 eV and 1.3 at 6.8 eV.", "The order of its spins splits polarisations that the given structure makes alike, so the spread of the onsets is unsure, and the birefringence may owe something to that order."]}, "run_times": {"this_property": ["HSE06 single point with band energies (44 atoms, 18 k-points, bands at 4 k-points, spin-polarised): 42 s on 32 vCPUs (AMD EPYC).", "r²SCAN+rVV10 single point with independent-particle optics (44 atoms, 64 k-points, 224 bands, k·p interpolation between the k-points, spin-polarised): 79 s on 16 vCPUs (AMD EPYC).", "r²SCAN+rVV10 single point with independent-particle optics (44 atoms, 64 k-points, 1 k-point for the optics, 74 empty bands, spin-polarised): 42 s on 16 vCPUs (AMD EPYC).", "Together these used 55 vCPU-minutes."]}}